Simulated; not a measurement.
{"formula": "SrZrSi2O7", "space_group": "P2_1/c", "property": "band gap", "method": {"name": "HSE06, without phonons or spin–orbit coupling, but for the values that name the coupling", "program": "dft"}, "notes": ["Coordinates of k are in the reciprocal axes of the conventional cell."], "values": {"band_gap_eV": 6.73, "gap_type": "indirect, but nearly direct", "valence_top_at": "Γ", "conduction_bottom_at": "zone-boundary point k = (0.5, 0, 0)", "least_direct_gap_eV": 6.74, "least_direct_gap_at": "zone-boundary point k = (0.5, 0, 0)", "band_gap_with_spin_orbit_eV": 6.72}, "structure": {"cell": {"a": 7.782, "b": 8.085, "c": 10.087, "beta": 111.87}, "sites": [["Sr", "4e", 0.2168, 0.0181, 0.2052], ["Zr", "4e", 0.2437, 0.0112, 0.7543], ["Si", "4e", 0.1754, 0.7139, 0.9599], ["Si", "4e", 0.4353, 0.2477, 0.5421], ["O", "4e", 0.0251, 0.5921, 0.8498], ["O", "4e", 0.1317, 0.5944, 0.406], ["O", "4e", 0.196, 0.7053, 0.1251], ["O", "4e", 0.3103, 0.2301, 0.8752], ["O", "4e", 0.3285, 0.1345, 0.6176], ["O", "4e", 0.3678, 0.6553, 0.9384], ["O", "4e", 0.4884, 0.079, 0.1296]], "relaxed_in": "r²SCAN", "starting_structure": "a measured one from the Crystallography Open Database"}, "ground_state": {"method": "r²SCAN", "program": "dft", "energy_above_hull_meV_per_atom": 9, "band_gap_eV": 5.53, "magnetic_order": "none"}, "notes_on_the_results": {"notes": ["The gap with spin–orbit coupling is HSE06's, less the 0.01 eV that the coupling takes from the gap in r²SCAN on this structure."], "on_the_method": {"known_error": "In our tests on 19 crystals other than halides to which it gave over 6 eV, HSE06 missed the measured gap, mostly an edge of absorption, by 0.65 eV on average, and was usually too narrow."}}, "run_times": {"this_property": ["HSE06 single point with band energies (44 atoms, 12 k-points, bands at 3 k-points): 59 s on 16 vCPUs (AMD EPYC).", "r²SCAN+SOC single point with band energies (44 atoms, 3×3×3 k-mesh, with a search for the band edges over many further k-points): 51 s on 16 vCPUs (AMD EPYC).", "Together these used 29 vCPU-minutes.", "Of these, the runs added for a study of the band edges with spin–orbit coupling (methods run: r²SCAN+SOC) used 14 vCPU-minutes.", "A calculation may also rest on runs that weren't added for it."]}}